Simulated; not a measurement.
{"formula": "MgHfIrAl", "space_group": "F-43m", "property": "Pockels effect", "method": {"name": "r²SCAN perturbation theory for χ⁽²⁾, the Raman tensors, the Born charges and the vibrations at Γ, in a clamped cell at 0 K and at low optical frequency", "program": "The DFT code, with our own scripts for combining those by Veithen, Gonze and Ghosez's formula", "known_error": "In our tests on three crystals whose gaps in r²SCAN are under 1.5 eV, CdSe's r was 0.9 times the measured one, GaAs's 1.4 times, and CuCl's had the wrong sign."}, "notes": ["r is in Voigt's notation, with x, y and z along a, b and c. Symmetry gives the entries that aren't listed, and all change sign in the inverted crystal.", "Each largest value is over all polarisations of the light and directions of the field. The field's sense, which isn't given, is the one that makes r positive, and its parts' signs follow that.", "A field E changes the refractive index n by −n³rE/2.", "A direction in square brackets is a lattice vector's.", "The values leave out spin–orbit coupling.", "The remaining notes are on the crystal's structure and ground state.", "In an intermetallic compound, boride, carbide or silicide of a transition metal, the gap in r²SCAN can be too wide as well as too narrow."], "structure": {"cell": {"a": 6.387}, "sites": [["Mg", "4a", 0, 0, 0], ["Hf", "4c", 0.25, 0.25, 0.25], ["Ir", "4b", 0.5, 0.5, 0.5], ["Al", "4d", 0.75, 0.75, 0.75]], "relaxed_in": "r²SCAN", "starting_structure": "a calculated one from the Open Quantum Materials Database"}, "values": {"largest_r_pm_per_V": 0.45, "largest_n3r_pm_per_V": 29.8, "largest_n3r_over_the_permittivity_along_the_field_pm_per_V": 0.9, "of_the_largest_r": {"light_polarised": "along [111]", "field": "along [111]", "electrons_part_pm_per_V": -0.29, "ions_part_pm_per_V": 0.74, "clamped_permittivity_along_the_field": 33.2, "vibrations_that_give_most": [{"frequency_cm-1": 140, "part_pm_per_V": 1.22, "kinetic_energy": "54% on Ir and 35% on Hf"}, {"frequency_cm-1": 232, "part_pm_per_V": -0.54, "kinetic_energy": "60% on Al, 20% on Hf and 20% on Mg"}]}, "r_pm_per_V": {"r41": -0.39}, "electrons_parts_pm_per_V": {"r41": 0.25}, "ions_parts_pm_per_V": {"r41": -0.64}, "refractive_index": 4.051}, "ground_state": {"method": "r²SCAN", "program": "dft", "energy_above_hull_meV_per_atom": 56, "magnetic_order": "none"}, "notes_on_the_results": {"notes": ["The electrons' response keeps r²SCAN's own gap, which is about 1.4 eV on its k-mesh, though a mesh can miss the band edges. The cell is clamped, as above its acoustic resonances, so the part that a piezoelectric strain adds is left out.", "The product n³r is largest for about the same light and field as r.", "The ratio of n³r to the clamped permittivity along the field is largest for about the same light and field as r."]}, "run_times": {"this_property": ["r²SCAN DFPT Raman tensors and χ⁽²⁾ with their ground state (4 atoms, 5×5×5 k-mesh, 8×8×8 k-mesh for the density and further k-points of its own for the field's response): 34 s on 16 vCPUs (Intel Xeon).", "r²SCAN DFPT Γ-point phonons, permittivity and Born charges with their ground state (4 atoms, 6×6×6 k-mesh, further k-points of its own for the field's response): 23 s on 4 vCPUs (Intel Xeon).", "Together these used 11 vCPU-minutes."]}}